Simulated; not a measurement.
{"formula": "Ca2SI2", "space_group": "R-3m", "property": "spin–orbit splittings at the band edges", "method": {"name": "r²SCAN with spin–orbit coupling", "program": "dft", "known_error": "In our tests on 11 semiconductors with no atom heavier than tellurium, r²SCAN's split-off energies were typically 5% under the measured ones (in Carrier and Wei, arXiv:cond-mat/0403409), while its gaps are usually too narrow, and its spin splittings have had only one test against measurement (Sakano et al., arXiv:1205.3005)."}, "notes": ["The bands, and so the gap, were made self-consistent with spin–orbit coupling, with no atom moved.", "The crystal has an inversion, which with time reversal keeps every level twofold, so no band's spins are split.", "Coordinates of k are in the reciprocal axes of the conventional cell.", "The remaining notes are on the crystal's structure and ground state.", "The gap in r²SCAN+rVV10 is typically 20 to 30% too narrow, by our tests.", "With spin–orbit coupling a gap in r²SCAN+rVV10 is usually too narrow, so it needn't be nearer the real one than the gap without."], "structure": {"cell": {"a": 4.224, "c": 31.203}, "sites": [["Ca", "6c", 0, 0, 0.3839], ["S", "3a", 0, 0, 0], ["I", "6c", 0, 0, 0.2224]], "relaxed_in": "r²SCAN+rVV10", "starting_structure": "a calculated one from the Alexandria database"}, "values": {"r²SCAN_gap_without_the_coupling_eV": 3.1, "r²SCAN_gap_with_the_coupling_eV": 2.79, "valence_top_at": "Γ", "conduction_bottom_at": "zone-boundary point k = (0.5, 0, 0.5)", "valence_spin_splitting_meV": 0, "valence_spin_splitting_coefficient_α_eV_Å": 0, "conduction_spin_splitting_meV": 0, "conduction_spin_splitting_coefficient_α_eV_Å": 0}, "ground_state": {"method": "r²SCAN+rVV10", "program": "dft", "energy_above_hull_meV_per_atom": 37, "magnetic_order": "none"}, "notes_on_the_results": {"notes": ["Without the coupling, neither edge is a threefold level that lies clear of the other bands, so no split-off energy is given."]}, "run_times": {"this_property": ["r²SCAN single point, 2 runs (5 atoms): 5 s (64 k-points) and 7 s (338 k-points) on 4 vCPUs (Intel Xeon).", "r²SCAN single point with band energies, 3 runs (5 atoms, 64 k-points): from 5 s (bands at 20 k-points) to 9 s (bands at 60 k-points) on 4 vCPUs (Intel Xeon), summing to 20 s.", "r²SCAN+SOC single point with band energies (5 atoms, 64 k-points, with a search for the band edges over many further k-points): 8 s on 16 vCPUs (Intel Xeon).", "Together these used 4.3 vCPU-minutes."]}}